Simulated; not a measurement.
{"formula": "Ti2MnIr2AgAl2", "space_group": "P-4m2", "property": "magnetic ground state among collinear orders", "method": {"name": "r²SCAN", "program": "dft", "known_error": "On metals of V to Ni other than oxides and halides in our tests, it told rightly whether a magnet has a net moment or is an antiferromagnet in 82 of 96, made strong magnets' net moments 14% too large on average, and gave moments to 13 of 22 that have no magnetic order. Its competing phases and elements may have used any of our builds. Put on one zero, their energies agreed within 0.13 meV per atom in nine of ten, but about one magnetic run in fifty ended in another state."}, "notes": ["The values leave out spin–orbit coupling."], "caution": "Some of these results are doubtful; see the notes after them.", "structure": {"cell": {"a": 4.276, "c": 6.211}, "sites": [["Ti", "2g", 0, 0.5, 0.2326], ["Mn", "1a", 0, 0, 0], ["Ir", "1b", 0.5, 0.5, 0], ["Ir", "1d", 0, 0, 0.5], ["Ag", "1c", 0.5, 0.5, 0.5], ["Al", "2g", 0, 0.5, 0.7595]], "relaxed_in": "r²SCAN", "starting_structure": "a calculated one from the Open Quantum Materials Database"}, "values": {"magnetic_order": "none", "kind_of_order_is_decided_in_this_method": true, "net_moment_μB_per_formula_unit": 0.0, "list_of_orders": [{"order": "no moments", "energy_meV_per_magnetic_atom": 0}, {"order": "parallel spins (2.9 μB on Mn)", "energy_meV_per_magnetic_atom": 296}]}, "ground_state": {"method": "r²SCAN", "program": "dft", "energy_above_hull_meV_per_atom": 63}, "notes_on_the_results": {"notes": ["By their coarse meshes of k-points, the list's energies can be several meV off.", "This is the lowest state found from six collinear starts. The list's distances and energies, per Mn, are from rougher runs with fewer k-points, on the structure relaxed from parallel spins. With the two compared states relaxed and with the full k-points, this state lies 151 meV per Mn below parallel spins. Of the final runs with clear moments, the lowest is antiferromagnetic, with moments of up to 3.4 μB, and lies 101 meV per Mn above the ground state."]}}